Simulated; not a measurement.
{"formula": "Hf4InSn", "space_group": "Cmmm", "property": "plasma frequency and Fermi velocity", "method": {"name": "r²SCAN", "program": "The DFT code and BoltzTraP2 26.3.1", "known_error": "In our tests on 28 metals, its plasma frequencies missed the measured ones by 13% in the median and were mostly too high, most of all in the magnets Fe and FeSn, at 1.7 and 2.6 times the measured."}, "notes": ["BoltzTraP2 interpolated the bands from 1782 irreducible k-points. The sums over the Fermi surface are at 300 K, without spin–orbit coupling. The plasma frequency is Drude's, unscreened. All electrons are taken to have one mean free path λ, which isn't calculated. Correlations that make electrons heavier are left out."], "values": {"plasma_frequency_eV": 3.77, "rms_fermi_velocity_1e5_m_per_s": 4.11, "resistivity_times_mean_free_path_1e-16_ohm_m2": 15.5, "lowest_plasma_frequency_eV": 3.01, "highest_plasma_frequency_eV": 4.1, "resistivity_times_mean_free_path_along_best_axis_1e-16_ohm_m2": 13.0, "resistivity_times_mean_free_path_along_worst_axis_1e-16_ohm_m2": 24.7}, "structure": {"cell": {"a": 4.398, "b": 13.638, "c": 4.406}, "sites": [["Hf", "4i", 0, 0.3294, 0], ["Hf", "4j", 0, 0.1712, 0.5], ["In", "2a", 0, 0, 0], ["Sn", "2c", 0.5, 0, 0.5]], "relaxed_in": "r²SCAN", "starting_structure": "a calculated one from the Alexandria database"}, "ground_state": {"method": "r²SCAN", "program": "dft", "energy_above_hull_meV_per_atom": 79, "magnetic_order": "none"}, "notes_on_the_results": {"notes": ["The plasma frequency is 4.10 eV along c, 4.10 along a and 3.01 along b, with a root mean square of 3.77. On their own k-mesh, these sums have 0.71 states per eV and atom at the Fermi level.", "The resistivity times λ is 13.0 × 10⁻¹⁶ Ω m² along c, 13.2 along a and 24.7 along b, with a harmonic mean of 15.5."]}, "run_times": {"this_property": ["r²SCAN single point with band energies (6 atoms, 324 k-points, bands at 116 k-points): 44 s on 4 vCPUs (Intel Xeon).", "r²SCAN single point with band energies, 6 runs (6 atoms, 324 k-points): from 13 s (bands at 264 k-points) to 24 s (bands at 1,782 k-points) on 16 vCPUs (Intel Xeon), summing to 96 s.", "BoltzTraP2, band interpolation and Boltzmann transport, 4 runs (6 atoms): from 7 s (4 bands, 116 irreducible k-points) to 25 s (5 bands, 1,782 irreducible k-points) on 4 vCPUs (AMD EPYC), summing to 47 s.", "Together these used 32 vCPU-minutes."]}}